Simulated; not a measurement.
{"formula": "LaCoZn2", "space_group": "Cmcm", "property": "altermagnetism and spin splitting", "method": {"name": "r²SCAN", "program": "dft", "known_error": "Its classing of a given order agreed with a second analysis for all 137 antiferromagnets in our tests, so it is as sure as the calculated order and structure."}, "notes": ["The remaining notes are on the crystal's structure and ground state.", "r²SCAN puts the magnetic metals Cr, Fe and Co too low in energy beside many of their compounds, so one that has been made can seem unstable, most of all where that element is among its competing phases.", "r²SCAN can give a metal moments that are too large, or that the real one lacks, and can choose the wrong order."], "caution": "The crystal's structure or ground state is in some doubt; see the notes after the results.", "structure": {"cell": {"a": 3.95, "b": 9.792, "c": 7.676}, "sites": [["La", "4c", 0, 0.0495, 0.25], ["Co", "4c", 0, 0.7941, 0.25], ["Zn", "8f", 0, 0.3331, 0.0485]], "relaxed_in": "r²SCAN", "starting_structure": "a calculated one from the Alexandria database"}, "values": {"is_altermagnet": false, "largest_spin_moment_within_a_sphere_μB": 1.09}, "ground_state": {"method": "r²SCAN", "program": "dft", "energy_above_hull_meV_per_atom": 91, "magnetic_order": "antiferromagnetic", "kind_of_order_is_decided_in_this_method": false}, "notes_on_the_results": {"notes": ["In the calculated order, spins are parallel out to 3.95 Å, and opposed in all of the Co–Co pairs at 4.40 Å and in all at 5.28 Å. The real crystal's pattern can be another.", "It isn't an altermagnet, since a translation takes one spin's atoms to the other's, which makes the two spins' bands the same at every k-point. None of the orders that were searched is one.", "The remaining notes are on the crystal's structure and ground state.", "The magnetic order is undecided, since the lowest states are too close to rank with confidence."]}}